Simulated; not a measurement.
{"formula": "C13H11ClO4", "space_group": "P-1", "property": "spin–orbit splittings at the band edges", "method": {"name": "r²SCAN with spin–orbit coupling", "program": "dft", "known_error": "In our tests on 11 semiconductors with no atom heavier than tellurium, r²SCAN's split-off energies were typically 5% under the measured ones (in Carrier and Wei, arXiv:cond-mat/0403409), while its gaps are usually too narrow, and its spin splittings have had only one test against measurement (Sakano et al., arXiv:1205.3005)."}, "notes": ["The bands, and so the gap, were made self-consistent with spin–orbit coupling, with no atom moved.", "The crystal has an inversion, which with time reversal keeps every level twofold, so no band's spins are split.", "Coordinates of k are in the reciprocal axes of the conventional cell.", "The remaining notes are on the crystal's structure and ground state.", "In a crystal of molecules, the gap in r²SCAN+rVV10 was typically 35 to 45% narrower than by G₀W₀ in our tests."], "values": {"r²SCAN_gap_without_the_coupling_eV": 2.5, "r²SCAN_gap_with_the_coupling_eV": 2.5, "valence_top_at": "zone-boundary point k = (−0.5, 0.5, 0.5)", "conduction_bottom_at": "zone-boundary point k = (0, 0.5, 0)", "valence_spin_splitting_meV": 0, "valence_spin_splitting_coefficient_α_eV_Å": 0, "conduction_spin_splitting_meV": 0, "conduction_spin_splitting_coefficient_α_eV_Å": 0}, "structure": {"cell": {"a": 3.948, "b": 10.6, "c": 13.647, "alpha": 96.12, "beta": 93.31, "gamma": 98.14}, "sites": [["C", "2i", 0.013, 0.1788, 0.1849], ["C", "2i", 0.0287, 0.7175, 0.9614], ["C", "2i", 0.0173, 0.7732, 0.2296], ["C", "2i", 0.0632, 0.1805, 0.0858], ["C", "2i", 0.0923, 0.7923, 0.4879], ["C", "2i", 0.0861, 0.8178, 0.5983], ["C", "2i", 0.1216, 0.8015, 0.1302], ["C", "2i", 0.13, 0.7231, 0.7616], ["C", "2i", 0.1684, 0.6188, 0.9122], ["C", "2i", 0.1882, 0.7165, 0.658], ["C", "2i", 0.2192, 0.6232, 0.8128], ["C", "2i", 0.3269, 0.6162, 0.6147], ["C", "2i", 0.4284, 0.5178, 0.6699], ["H", "2i", 0.004, 0.8714, 0.454], ["H", "2i", 0.0804, 0.2958, 0.5397], ["H", "2i", 0.065, 0.8611, 0.2802], ["H", "2i", 0.0875, 0.1, 0.2212], ["H", "2i", 0.1639, 0.1603, 0.3817], ["H", "2i", 0.1797, 0.106, 0.0459], ["H", "2i", 0.1694, 0.7036, 0.2567], ["H", "2i", 0.2509, 0.2694, 0.7732], ["H", "2i", 0.2391, 0.5401, 0.9493], ["H", "2i", 0.3477, 0.7821, 0.465], ["H", "2i", 0.3689, 0.6052, 0.5367], ["O", "2i", 0.0384, 0.2931, 0.9413], ["O", "2i", 0.3245, 0.8899, 0.1115], ["O", "2i", 0.365, 0.5254, 0.7681], ["O", "2i", 0.4312, 0.5714, 0.3623], ["Cl", "2i", 0.3685, 0.9691, 0.6413]], "relaxed_in": "r²SCAN+rVV10", "starting_structure": "a measured one from the Crystallography Open Database"}, "ground_state": {"method": "r²SCAN+rVV10", "program": "dft", "energy_above_hull_meV_per_atom": 222, "magnetic_order": "none"}, "notes_on_the_results": {"notes": ["Without the coupling, neither edge is a threefold level that lies clear of the other bands, so no split-off energy is given.", "The remaining notes are on the crystal's structure and ground state.", "Its volume ends 6% smaller than in the measured structure from which it began. The calculation leaves out thermal and zero-point expansion."]}, "run_times": {"this_property": ["r²SCAN single point, 2 runs (58 atoms): 15 s (20 k-points) and 47 s (80 k-points) on 16 vCPUs (Intel Xeon).", "r²SCAN single point with band energies, 2 runs (58 atoms, 20 k-points): 12 s (bands at 29 k-points) and 43 s (bands at 72 k-points) on 16 vCPUs (Intel Xeon).", "r²SCAN+SOC single point with band energies (58 atoms, 20 k-points, with a search for the band edges over many further k-points): 29 s on 16 vCPUs (Intel Xeon).", "Together these used 39 vCPU-minutes."]}}